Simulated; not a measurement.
{"property": "capture of carriers at a defect's level", "host": "β-Ga₂O₃", "formula": "Ga2O3", "space_group": "C2/m", "defect": "N on a site of O next to S on a site of O", "symbol": "N_O–S_O", "level": "(+1/0)", "lies_on": "site 1 of O's 3 kinds (3 Ga at a mean 1.91 Å in the crystal) and site 3 of O's 3 kinds (3 Ga at a mean 1.87 Å in the crystal)", "method": "Every value is calculated by DFT, and not measured, in our plane-wave PAW DFT code. Each is under its method's name: the screened hybrid HSE06; DD-r²SCAN, which is r²SCAN with a share of 1/ε∞ = 0.265 of unscreened exact exchange; the middle-range hybrid HISS; or plain r²SCAN, whose gap is too narrow. The cell has 170 sites, on r²SCAN's lattice, with one mean-value k-point and smooth cutoffs centred on 510 eV (HSE06 and HISS) and 540 eV (DD-r²SCAN and r²SCAN). Each charge's start came from a search of many sites, shapes and spins in r²SCAN and HSE06, on an earlier build. HSE06 relaxed those starts. To find two states that a downhill path joins, one charge's structure is then given the other charge and relaxed. Each method relaxed both states at those spins, and followed each along the line through the minima, with closed shells kept unpolarised. Lower electronic states were searched for at both minima's structures, and not at the other points. The points take a looser SCF tolerance than the default, which moved a test's energy by under 0.2 meV. Where the carrier leaves its orbital on the defect, the difference of the two curves is extended as a straight line. Levels have Kumagai and Oba's correction (Phys. Rev. B 89, 195205), and count from that method's own band edges. The ions beyond the cell are added, as a second vibration that a point charge displaces, to the relaxation energies, Huang–Rhys factors, light, barriers and cross-sections. Cross-sections follow Alkauskas, Yan and Van de Walle (Phys. Rev. B 90, 075202), on each method's anharmonic curves. All take HSE06's electron–phonon coupling with the bands within 26 meV of the edge, uncorrected for the cell's charge, and a point charge's Sommerfeld factor at HSE06's harmonic mean mass. That analysis is by our own code. There is no spin–orbit coupling, dispersion term, vibrational entropy or narrowing of the gap by vibrations.", "lab_check": {"result": "This kind missed most of the marks that were set before it was compared with measurements. Only its levels passed. The figures are HSE06's, mostly for Si, Ge and GaN, and no gate oxide or silicon nitride was checked.", "levels": "Passed in HSE06 and DD-r²SCAN, and missed in the other two. 55 of 57 were found, and missed by 0.13 eV on average (10% of the gap), and by up to 0.67. DD-r²SCAN's missed by 0.13, HISS's by 0.18 and r²SCAN's by 0.28. Differences within a host missed by 0.14 eV, which is 90% of their mean size, though those over 0.2 eV had the right sign in 93% of pairs. The only three in oxides (Ga₂O₃ and ZnO) were all about 0.4 eV too shallow (34 to 71% of their depth). HSE06's gaps of GaN and AlN are 8% too narrow, and the other hybrids' 5 to 16% too wide. Oxides' gaps may be further off.", "relaxation_energies": "Missed. 20 were too large by 0.17 eV on average (53% of the measured mean), as an offset and not a factor, and the other hybrids' were larger still. In GaN about 0.07 eV of that comes from how the measured ones are defined. Changes within a host were good to 28%, and those over 0.1 eV had the right sign in 96% of pairs. Ten phonon energies were 37% too low, largely as they leave out the ions beyond the cell.", "light": "Missed. All 16 energies were too low, by 0.45 eV on average (17%; DD-r²SCAN's missed by 12% and HISS's by 11%) and by up to 1.3 in ZnO, though changes over 0.2 eV within a host all had the right sign. Ten widths in GaN were within 11% on average, but their order was unreliable.", "cross_sections": "Missed badly. 30 of 44 got a value. The 16 that release under three times their relaxation energy were off by a median factor of 10, and by up to 10⁵. The other 14 were off by a median factor of about 6,000, and by up to 10¹⁰ or more, nearly all too low, as were all 7 at attractive centres.", "barriers": "Missed. The cross-sections' own had a value for only 11, which missed by 0.02 eV on average, or as much as their size. Of the 16 classical barriers on the curves, 8 were under 0.1 eV, and the rest were 0.12 to 2.3 eV. So a high barrier or a small cross-section here doesn't show that the real capture is slow."}, "known_error": "A random sample, of 69 levels of 25 defects, was repeated in HSE06 in a cell about twice as large, at one k-point. In gaps over 2 eV the levels moved by 0.3% of the gap on average, the relaxation energies by 1.5% of their mean and the barriers by 5% of theirs. In narrower gaps those were 1.3%, 7% and 27%, the last mostly in a few cases. Cross-sections typically moved under twofold, but at worst by over 10⁵ (in Ge). By the later, fuller set of those repeats, about one in nine distances between the minima, and one in seven Huang–Rhys factors, moved by 10% or more. Searching 26 crossings in all coordinates changed their barriers by about 20% of their mean, and lowered 5 by over 0.1 eV. In a small cell, VASP's HSE06 repeated 172 sums of the two relaxation energies to 0.3% of their mean in the wider gaps, and to 0.5% in the narrower. In one more it ended in another electronic state, and was 55% higher. A barrier that rests on an extended curve is rough. Searching 61 defects again, with three times the random moves, found a lower state at 7 of their 183 stable charges (4%).", "definitions": "Q is the mass-weighted distance along the straight line from the higher charge's minimum (x = 0) to the lower's (x = 1). A charge's relaxation energy is its energy at the other's structure above its own minimum. Its phonon energy is from the cell's curvature along Q about that minimum, and its Huang–Rhys factor counts the phonons in its relaxation. A barrier on the curves is the least classical energy at which the two states meet, with the carrier at its band's edge. Tunnelling or a crossing off the line can make a real activation energy far lower, and a repulsive centre's field adds to it. Marcus's is (released − λ)²/4λ, for the mean relaxation energy λ, where the two are within twofold. A capture is inverted if it releases more than the final charge's relaxation energy. Light's energies are vertical ones, between the level and that band's edge. They're given where they lie in the gap and both charges keep the carrier on the defect, and don't show that it glows. A width is at half height, for a Gaussian. It takes one vibration along the line for all those in the cell, and so is narrower than they would give wherever soft and stiff ones both take part. A cross-section is for direct capture by many phonons alone, into one final structure, and is the coefficient over √(3kT/m), with the density-of-states mass. It leaves out capture through excited or hydrogen-like states, other vibrations, Auger capture and light, so a real one can be far larger. The carrier is taken to be in its band, though many oxides trap holes by themselves. A host's atom between the sites, with an empty site beside it, has sometimes just swung aside by about 1 Å, with its bonds whole. A small v is a vacancy.", "notes_with_values_in_HSE06_unless_they_name_another_method": ["In this host HSE06 traps a hole with no defect, about 0.24 eV from its band's edge. So a defect binds one only by as much as its level is deeper than that.", "Some of these results are doubtful; see the notes after them."], "band_gap_eV": {"HSE06": 4.21, "DD-r²SCAN": 5.54, "HISS": 5.39, "r²SCAN": 3.02}, "level_above_valence_band_eV": {"HSE06": 1.74, "DD-r²SCAN": 2.16, "HISS": 2.25, "r²SCAN": 0.66}, "distance_between_the_minima_u½Å": {"HSE06": 4.27, "DD-r²SCAN": 4.29, "HISS": 4.39, "r²SCAN": 4.09}, "longest_move_of_an_atom_Å": {"HSE06": 0.58, "DD-r²SCAN": 0.57, "HISS": 0.58, "r²SCAN": 0.56}, "part_of_each_relaxation_energy_from_ions_beyond_the_cell_eV": 0.3, "states": [{"charge": 1, "net_spin_μB": 0, "structure_in_HSE06": "One N lies 0.68 Å from a 3-fold site of O, with 1 O at 1.51 Å and 3 Ga at 1.91 to 2.04 Å. One S lies 0.39 Å from a 3-fold site of O, with 3 Ga at 2.17 to 2.29 Å. Those two atoms are 3.48 Å apart.", "relaxation_energy_eV": {"HSE06": 2.13, "DD-r²SCAN": 2.26, "HISS": 2.56, "r²SCAN": 1.34}, "phonon_energy_meV": {"HSE06": 80, "DD-r²SCAN": 79, "HISS": 85, "r²SCAN": 70}, "Huang_Rhys_factor": {"HSE06": 27.0, "DD-r²SCAN": 29.0, "HISS": 30.0, "r²SCAN": 19.0}}, {"charge": 0, "net_spin_μB": 1, "structure_in_HSE06": "One N lies on a 3-fold site of O, with 3 Ga at 1.86 to 1.94 Å. One S lies 0.42 Å from a 3-fold site of O, with 3 Ga at 2.19 to 2.28 Å and 2 O at 2.83 Å. Those two atoms are 3.21 Å apart.", "relaxation_is_a_rough_one_from_an_extended_curve_in": "HSE06, DD-r²SCAN, HISS and r²SCAN", "relaxation_energy_eV": {"HSE06": 4.05, "DD-r²SCAN": 4.41, "HISS": 4.7, "r²SCAN": 3.63}, "phonon_energy_meV": {"HSE06": 34, "DD-r²SCAN": 36, "HISS": 36, "r²SCAN": 33}, "Huang_Rhys_factor": {"HSE06": 110.0, "DD-r²SCAN": 120.0, "HISS": 130.0, "r²SCAN": 100.0}}], "electron_capture": {"reaction": "N_O–S_O(+1) + e⁻ → N_O–S_O(0)", "centre": "attractive", "energy_released_eV": {"HSE06": 2.47, "DD-r²SCAN": 3.38, "HISS": 3.14, "r²SCAN": 2.36}, "barrier_rests_on_an_extended_curve_in": "HSE06, DD-r²SCAN, HISS and r²SCAN", "barrier_on_the_curves_eV": {"HSE06": "0.1 to 0.2, by where the extension begins", "DD-r²SCAN": 0.08, "HISS": "0.1 to 0.2, by where the extension begins"}, "Marcus's_barrier_eV": {"HSE06": 0.03, "DD-r²SCAN": 0.0, "HISS": 0.02}, "no_cross_section": "No usable electron–phonon coupling was obtained."}, "hole_capture": {"reaction": "N_O–S_O(0) + h⁺ → N_O–S_O(+1)", "centre": "neutral", "energy_released_eV": {"HSE06": 1.74, "DD-r²SCAN": 2.16, "HISS": 2.25, "r²SCAN": 0.66}, "barrier_on_the_curves_eV": {"HSE06": 0.08, "DD-r²SCAN": 0.01, "HISS": 0.05}, "Marcus's_barrier_eV": {"HSE06": 0.15, "DD-r²SCAN": 0.1, "HISS": 0.13}, "no_cross_section": "No usable electron–phonon coupling was obtained."}, "agreement_between_methods": {"the_level_lies": {"in the gap's lower half": "HSE06, DD-r²SCAN, HISS and r²SCAN"}, "the_lower_barrier_on_the_curves_is": {"the hole's": "DD-r²SCAN", "the electron's": "r²SCAN"}, "the_electron's_capture_is": {"not inverted": "HSE06, DD-r²SCAN, HISS and r²SCAN"}, "the_hole's_capture_is": {"not inverted": "HSE06, DD-r²SCAN, HISS and r²SCAN"}, "range_of_λ_among_the_hybrids_as_percent_of_its_mean": 16}, "atoms_in_HSE06": {"orbital_that_takes_the_carrier": "By Löwdin's projections at x = 0.4 and one k-point, which can make like atoms differ, it has 56% on N1 (mostly p) and 27% on O1 (mostly p), and 0% on the half of the atoms that is furthest from the defect.", "bonds_and_near_distances_that_change_most_Å_from_+1_to_0": ["O1–N1 1.505 → 2.636", "Ga8–O1 2.336 → 1.973", "Ga7–O1 2.023 → 1.851", "Ga6–O1 1.987 → 1.850", "Ga3–N1 2.039 → 1.941", "Ga2–N1 1.984 → 1.891"], "columns": "atom | place at x = 0, in Å from the defect's middle | move to x = 1, in Å | moments at x = 0 and 1, in μB | Bader charges likewise", "nearest_atoms": ["N1 | 0.88 0.76 1.29 | 0.10 0.02 -0.57 | 0.00 0.76 | -0.91 -1.17", "S1 | -0.88 -0.76 -1.29 | -0.05 -0.02 -0.04 | 0.00 0.02 | -0.99 -1.00", "O1 | 0.58 0.78 2.77 | -0.21 -0.04 0.52 | 0.00 0.06 | -0.94 -1.32", "Ga1 | 0.03 -0.83 0.68 | 0.00 0.02 -0.04 | 0.00 0.03 | 1.76 1.78", "Ga2 | -0.07 2.26 0.41 | -0.01 0.03 -0.09 | 0.00 0.03 | 1.92 1.92", "Ga3 | 2.90 0.75 1.00 | 0.01 0.01 -0.06 | 0.00 0.02 | 2.00 2.00", "Ga4 | -0.14 0.86 -2.69 | -0.01 0.00 -0.01 | 0.00 0.00 | 1.95 1.95", "Ga5 | -0.13 -2.40 -2.70 | -0.01 -0.01 0.00 | 0.00 0.00 | 1.96 1.95", "Ga6 | 1.43 2.36 3.61 | -0.09 -0.09 0.02 | 0.00 0.00 | 1.97 1.98", "Ga7 | 1.45 -0.83 3.64 | -0.09 0.05 0.04 | 0.00 0.00 | 1.96 1.97", "Ga8 | -1.75 0.75 3.03 | 0.15 -0.01 0.06 | 0.00 0.00 | 2.03 2.05"]}, "curves_in_HSE06": {"columns": "x | Q in u½Å | the cell's energy in eV above its own minimum, of N_O–S_O(+1) | of N_O–S_O(0). Brackets mark a point that the curve leaves out, as one charge's electrons are changing their state there or before it, and a dash one that wasn't obtained.", "points": ["-0.32 | -1.38 | 2.678 | (5.565)", "-0.26 | -1.11 | 1.453 | (4.341)", "-0.19 | -0.79 | 0.615 | (3.503)", "-0.15 | -0.64 | 0.374 | (3.261)", "0.00 | 0.00 | 0.000 | (2.867)", "0.20 | 0.85 | 0.308 | 2.183", "0.40 | 1.71 | 0.837 | 1.061", "0.60 | 2.56 | 1.291 | 0.426", "0.80 | 3.42 | 1.601 | 0.101", "1.00 | 4.27 | 1.834 | 0.000", "1.23 | 5.27 | 2.131 | 0.133", "1.50 | 6.39 | 2.623 | 0.598", "1.76 | 7.52 | 3.362 | 1.401", "2.04 | 8.70 | 4.438 | 2.603"]}, "host_crystal": {"primitive_cell_Å": ["0.0000 3.0398 0.0000", "-1.3888 0.0000 5.6410", "6.1283 -1.5199 0.0022"], "supercell_matrix": [[-2, -2, -1], [-4, 1, 0], [1, -1, -2]], "nearest_image_Å": 12.6, "means_over_directions_in_r²SCAN": {"optical_permittivity": 3.78, "static_permittivity": 11.0, "mean_longitudinal_optical_phonon_meV": 80}, "masses_of_one_band_and_valley_in_HSE06": {"electron": {"density_of_states": 0.27, "harmonic_mean": 0.27}, "hole": {"density_of_states": 3.7, "harmonic_mean": 3.6}}}, "notes_on_the_results": {"notes_with_values_in_HSE06_unless_they_name_another_method": ["This N_O–S_O(+1) lies 1.68 eV above the lowest that was found at that charge, which lies on site 3 of O's 3 kinds (3 Ga at a mean 1.87 Å in the crystal) and site 3 of O's 3 kinds (3 Ga at a mean 1.87 Å in the crystal). The level between the two charges' lowest states, which needs a change of site, is at 3.41 eV from the valence band's edge.", "At the other charge's structure N_O–S_O(+1) has a lower electronic state than the one whose values are given: by 0.58 eV in HSE06 (net spin 2 μB), 0.85 eV in DD-r²SCAN (net spin 2 μB), 0.89 eV in HISS (net spin 0 μB) and 0.42 eV in r²SCAN (net spin 2 μB).", "N_O–S_O(0) is never the lowest charge (a negative U), by at least 0.47 eV: +1 and -1 are equal at 2.94 eV from the valence band's edge, though their lowest states and its own aren't all on one kind of site."]}, "run_times": ["HSE06 relaxation and search for lower electronic states in our DFT code, 4 runs (170 atoms): 26 to 43 s each on one H100.", "HSE06 in our DFT code: both charges' relaxations, the points of both curves, and the searches for lower electronic states (170 atoms): 261 s on one H100.", "HSE06 relaxation of the perfect supercell, and band edges in the primitive cell, in our DFT code (170 atoms): 19 s on one H200.", "DD-r²SCAN in our DFT code: both charges' relaxations, the points of both curves, and the searches for lower electronic states (170 atoms): 304 s on one H100.", "DD-r²SCAN relaxation of the perfect supercell, and band edges in the primitive cell, in our DFT code (170 atoms): 17 s on one H200.", "HISS in our DFT code: both charges' relaxations, the points of both curves, and the searches for lower electronic states (170 atoms): 319 s on one H100.", "HISS relaxation of the perfect supercell, and band edges in the primitive cell, in our DFT code (170 atoms): 51 s on one H200.", "r²SCAN in our DFT code: both charges' relaxations, the points of both curves, and the searches for lower electronic states (170 atoms): 919 s on 32 vCPUs (Intel Xeon 6975P-C).", "r²SCAN relaxation of the perfect supercell, and band edges in the primitive cell, in our DFT code (170 atoms): 20 s on 32 vCPUs (AMD EPYC)."]}